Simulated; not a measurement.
{"formula": "FeIn2AlO6", "space_group": "R3", "property": "refractive index and optical absorption", "method": {"name": "r²SCAN+U by independent particles, moved to HSE06's gap, without excitons, local fields, phonons or spin–orbit coupling", "program": "dft", "known_error": "We have no test on magnets, and in our tests on 54 other crystals with direct gaps over 1.2 eV, it missed the refractive index measured below the gap by 3% on average."}, "notes": ["In a magnet one shift for all transitions is crude, and those within an ion's own shell, which colour many such crystals, are missing.", "Spin–orbit coupling, which is left out, may change the gap and this spectrum.", "The onsets share the error of HSE06's gap. In our tests on 44 magnetic insulators of 3d metals, HSE06 missed the measured gap, mostly an edge of absorption, by 0.7 eV on average, and was usually too wide.", "The remaining notes are on the crystal's structure and ground state.", "In our tests on oxides, the gap in r²SCAN with a U missed measured ones by 0.5 eV on average, and was about as often too wide as too narrow.", "r²SCAN+U can choose the wrong magnetic order, or give one to a crystal that really has none."], "caution": "Some of these results are doubtful; see the notes after them.", "structure": {"cell": {"a": 5.222, "c": 13.735}, "sites": [["Fe", "3a", 0, 0, 0], ["In", "3a", 0, 0, 0.2173], ["In", "3a", 0, 0, 0.7218], ["Al", "3a", 0, 0, 0.5046], ["O", "9b", 0.0031, 0.3854, 0.77], ["O", "9b", 0.0255, 0.6292, 0.2655]], "relaxed_in": "r²SCAN+U (U = 2.5 eV on Fe)", "starting_structure": "a calculated one from the Alexandria database"}, "values": {"refractive_index_at_long_wavelengths": 2.03, "electronic_permittivity": 4.11, "refractive_index_at_589_nm": 2.09, "refractive_index_at_589_nm_by_polarisation": {"across c": 2.11, "along c": 2.04}, "birefringence_at_long_wavelengths": 0.064, "birefringence_at_589_nm": 0.069, "abbe_number": 23, "onset_of_direct_absorption_at_1_per_μm_eV": 3.93, "onset_above_band_gap_eV": 0.12, "onset_of_direct_absorption_at_10_per_μm_eV": 4.4, "direct_absorption_at_589_nm_per_μm": 0, "efficiency_of_an_ideal_solar_cell_0.5_μm_thick_by_direct_absorption_percent": 0.1}, "ground_state": {"method": "r²SCAN+U", "program": "dft", "energy_above_hull_meV_per_atom": 60, "magnetic_order": "antiferromagnetic"}, "notes_on_the_results": {"notes": ["Every transition is moved up by 1.02 eV, which makes the least direct gap 3.85 eV, as in HSE06. The band gap in HSE06 is 3.82 eV, and without phonons nothing is absorbed between the two.", "The transition across r²SCAN+U's least direct gap is forbidden or nearly so: its Kane energy 2|p|²/m is under 0.01 eV. The first transition at that point whose mean Kane energy is 1 eV or more lies 0.58 eV higher.", "The polarisations' onsets lie close together: their spread, from where one reaches 1 per μm to where all do, is 0.05 eV.", "Up to 11 eV, the mean ε₂, smoothed, has peaks of 2.9 at 4.8 eV, 4.1 at 5.6 eV, 3.2 at 7.1 eV and 3.9 at 10.6 eV.", "The order of its spins splits polarisations that the given structure makes alike, so the spread of the onsets is unsure, and the birefringence may owe something to that order."]}, "run_times": {"this_property": ["HSE06 single point with band energies (20 atoms, 32 k-points, bands at 2 k-points, spin-polarised): 66 s on 16 vCPUs (AMD EPYC).", "r²SCAN+U single point with independent-particle optics, 2 runs (20 atoms, 216 k-points, spin-polarised): 63 s (1 k-point for the optics, 40 empty bands) and 90 min (62 empty bands) on 16 vCPUs (AMD EPYC).", "Together these used 24 vCPU-hours."]}}